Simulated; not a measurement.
{"formula": "SnGe7", "space_group": "P-43m", "property": "band gap", "method": {"name": "HSE06, without phonons or spin–orbit coupling, but for the values that name the coupling", "program": "dft"}, "notes": ["The change that spin–orbit coupling makes to the gap is from HSE06 made self-consistent with it.", "In our tests on 16 gaps under 4 eV, HSE06 with the coupling was 0.2 eV narrower than measured on average, and it can be 1 eV narrower in an ionic crystal.", "The remaining notes are on the crystal's structure and ground state.", "r²SCAN puts grey tin, the reference for Sn, about 0.1 eV per atom too far below white tin, the metal (against the real difference in Mehl et al., arXiv:2010.07168). So a metal's formation energy can be about 0.1 eV too high for each Sn atom, as our fit to measured intermetallics also finds, with a wide scatter. That changes its energy above the hull only where elemental Sn is a competing phase."], "caution": "Some of these results are doubtful; see the notes after them.", "structure": {"cell": {"a": 5.795}, "sites": [["Sn", "1a", 0, 0, 0], ["Ge", "3c", 0, 0.5, 0.5], ["Ge", "4e", 0.2584, 0.2584, 0.2584]], "relaxed_in": "r²SCAN", "starting_structure": "an ordered model of a disordered alloy, made by putting other elements into a structure from the Materials Project or the Crystallography Open Database and relaxing it with the learned potential PET-OMat"}, "values": {"band_gap_eV": 0.13, "gap_type": "direct", "valence_top_at": "Γ", "conduction_bottom_at": "Γ", "least_direct_gap_eV": 0.13, "band_gap_with_spin_orbit_eV": 0.0}, "measured": ["Measured on SnGe7 (alloy, Fd-3m): band gap 0.49 eV (film, 4 K, photoluminescence peak).", "Measured on SnGe7 (alloy, Fd-3m): band gap 0.44 eV (film, 295 K, micro-photoluminescence peak of the direct band-edge emission).", "Measured on SnGe7 (alloy, Fd-3m): band gap 0.46 eV (film, 295 K, photoluminescence peak)."], "ground_state": {"method": "r²SCAN", "program": "dft", "energy_above_hull_meV_per_atom": 35, "band_gap_eV": 0.0, "band_gap_with_spin_orbit_eV": 0.0, "magnetic_order": "none"}, "notes_on_the_results": {"notes": ["With the coupling, any gap is under 0.05 eV.", "The remaining notes are on the crystal's structure and ground state.", "The ground state's bands, in r²SCAN, touch or overlap only slightly, and that functional can close a real gap."], "on_the_method": {"known_error": "In our tests on 27 semiconductors to which it gave under 1 eV, HSE06 missed the measured gap by 0.2 eV on average."}}, "run_times": {"this_property": ["HSE06 single point with band energies, 4 runs (8 atoms, 5×5×5 k-mesh): from 34 s (bands at 3 k-points) to 48 s (bands at 4 k-points) on 16 vCPUs (AMD EPYC), summing to 2.8 min.", "HSE06+SOC single point with band energies (8 atoms, 5×5×5 k-mesh, bands at 1 k-point): 1.9 min on 32 vCPUs (AMD EPYC).", "Together these used 1.8 vCPU-hours."]}}